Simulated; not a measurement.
{"reaction": "SnMe(NMe2)3 → SnHMe(NMe2)2 + MeN=CH2", "what": "β-Hydride elimination from NMe2 in tris(dimethylamido)(methyl)tin, in the gas", "ligands": {"Me": "methyl", "NMe2": "dimethylamido"}, "about": "Each species is calculated as one uncharged molecule in vacuum, in its lowest form found, whatever its form in a real solid, liquid or vapour. Molecules are chosen to fill series, and some have never been made.", "series": ["β-Hydride elimination from NMe2 in Sn(NMe2)3Z, in the gas"], "method": {"program": "The DFT code, in Gaussian basis sets, with all electrons and scalar relativity (X2C).", "structures": "Shapes, conformers and spins were searched with the learned potential OrbMol-v2. The lowest few of each spin were then relaxed in PBE0-D3(BJ), which also gave the harmonic vibrations. That used x2c-TZVPPall on C and H, and the energies' basis on other atoms.", "energies": "Single points on those structures, each with a search for lower electronic states, in x2c-TZVPPall (quadruple zeta from K on) with added diffuse functions, and with no counterpoise correction. Open shells are unrestricted, and so is a singlet where that lowers it. Each species has the spin that is lowest in ωB97M-V, which is the main method. ωB97M(2) is a double hybrid.", "CCSD(T)": "On restricted Hartree–Fock orbitals, in x2c-TZVPPall, plus MP2's change on going to x2c-QZVPPall with added diffuse functions. Hf to Hg instead have cc-pwCVTZ-PP and cc-pwCVQZ-PP, with core potentials. The valence is correlated, with any shells just under it, and the rest is frozen. It isn't extrapolated to a complete basis.", "thermal_terms": "An ideal gas at 1 bar, of rigid rotors with PBE0-D3(BJ)'s unscaled harmonic vibrations. The entropy of modes under about 100 cm⁻¹ is damped by Grimme's formula. Only one conformer counts, so entropies and free energies of floppy molecules are rough. All the methods share these terms, and the spin–orbit shift.", "charges_and_bond_orders": "Intrinsic charges and spin populations come from the DFT code's own form of intrinsic atomic orbitals, and bond orders are Wiberg–Mayer indices in similar orbitals.", "spin_orbit_coupling": "Its shift is that of self-consistent two-component PBE0, in a triple-zeta basis with spin–orbit core potentials on heavy atoms. A light degenerate radical has its first-order lowering instead, and a free F, Cl or Br atom has its hydride's shift plus that lowering (an atom's from the DFT code's built-in PBE atom)."}, "check_against_measurements": "This kind of step is unchecked, as the check had no such case. On 16 measured enthalpies of reductive elimination (of H2, CH4, SiH4 or a halogen, mostly from groups 13 and 14), ωB97M-V is off by a mean of 11 kJ/mol (3.7%), and passes the marks that were set beforehand.", "check_of_the_search": "Of 139 random reactions that were searched again, with 2.5 times the effort and other random starts, 0 of 263 species and 2 of 32 saddles came out over 4 kJ/mol lower. The largest fall in a barrier was 41 kJ/mol (13%). The reaction enthalpies moved by a mean of 0.1 kJ/mol (0.04%). That leaves out 1 whose repeat hadn't ended.", "products_less_reactants": {"enthalpy_at_298_K_kJ_per_mol": {"ωB97M-V": 99.7, "PBE0-D3(BJ)": 107.5, "r²SCAN-D4": 101.5, "ωB97M(2)": 102.2, "CCSD(T)": 99.9}, "agreement": "The 5 values agree on its sign. They span 8 kJ/mol, or 8% of ωB97M-V's.", "its_parts_kJ_per_mol": {"ωB97M-V electronic energy": 117.5, "spin–orbit shift": -0.1, "PBE0-D3(BJ) zero-point energy": -17.7, "heating to 298 K": 0.0}, "PBE0-D3(BJ)_entropy_at_298_K_J_per_mol_K": 178, "ωB97M-V_Gibbs_energy_at_1_bar_kJ_per_mol": {"298 K": 47, "500 K": 8, "700 K": -29}, "D3(BJ)_dispersion's_part_of_PBE0's_value_kJ_per_mol": 18.1}, "barrier": {"path": "One step, in the reactant's spin, in which a hydrogen moves from the ligand's β carbon to the centre, through a four-membered ring. No other mechanism was searched, and one may be faster.", "search": "It's the lowest found in 32 tries with the learned potential OrbMol-v2, refined in PBE0-D3(BJ). It was followed downhill to both sides in PBE0-D3(BJ) too.", "check_against_measurements": "This reaction counts as unchecked, as the check had too few cases like it. A check on 9 measured activation energies (of β-hydride elimination from alkyls of B, Al and Ga, and of the decay of SiH4, Si2H6 and GeH4) missed its marks, as only 5 gave a saddle in PBE0. With ωB97M-V added for such saddles, 9 of the same cases give one, and ωB97M-V is off by a mean of 10 kJ/mol (6.3%), and most on Si2H6, whose saddle lies under its products. Its changes between like molecules are 83% off, and too few are clear for a verdict.", "from_the_separate_reactants_to_the_saddle_without_tunnelling": {"enthalpy_at_298_K_kJ_per_mol": {"ωB97M-V": 238.7, "PBE0-D3(BJ)": 230.5, "r²SCAN-D4": 210.7, "ωB97M(2)": 240.6, "CCSD(T)": 238.1}, "agreement": "The 5 values agree on its sign. They span 30 kJ/mol, or 12% of ωB97M-V's.", "its_parts_kJ_per_mol": {"ωB97M-V electronic energy": 256.0, "spin–orbit shift": 0.0, "PBE0-D3(BJ) zero-point energy": -15.2, "heating to 298 K": -2.1}, "PBE0-D3(BJ)_entropy_at_298_K_J_per_mol_K": -10, "ωB97M-V_Gibbs_energy_at_1_bar_kJ_per_mol": {"298 K": 242, "500 K": 242, "700 K": 242}, "D3(BJ)_dispersion's_part_of_PBE0's_value_kJ_per_mol": -2.6}, "saddle_in_PBE0-D3(BJ)": {"imaginary_wavenumber_cm⁻¹": 826, "breaking": [{"bond": "C–H", "length_Å": 1.584, "order": 0.36}, {"bond": "Sn–N", "length_Å": 2.444, "order": 0.27}], "forming": [{"bond": "Sn–H", "length_Å": 1.961, "order": 0.37}], "moving_hydrogen's_intrinsic_charge_e": -0.18, "centre's_intrinsic_charge_e": 1.34, "atoms_Å": "Sn 0.000 0.000 0.000; C -2.098 -0.348 0.027; H -2.423 -0.623 -0.976; H -2.630 0.547 0.345; H -2.300 -1.166 0.716; C 1.101 -2.827 -0.117; N 1.109 -1.516 -0.708; C 2.154 -1.331 -1.678; H 2.075 -3.093 0.318; H 0.354 -2.892 0.675; H 0.867 -3.587 -0.875; H 2.023 -0.388 -2.208; H 2.119 -2.136 -2.425; H 3.160 -1.351 -1.230; C 1.775 2.120 -1.113; N 0.524 1.450 -1.385; C -0.524 2.420 -1.606; H 2.578 1.399 -0.945; H 1.732 2.782 -0.232; H 2.062 2.740 -1.972; H -1.472 1.927 -1.834; H -0.687 3.098 -0.750; H -0.271 3.051 -2.468; C 1.730 -1.119 2.545; N 0.340 -0.868 2.260; C -0.051 0.349 2.595; H 1.943 -2.186 2.503; H 2.398 -0.624 1.816; H 2.014 -0.755 3.541; H 0.291 1.337 1.405; H -1.115 0.572 2.538; H 0.487 0.942 3.343"}}, "rates": {"method": "Transition-state theory for this one path, with no tunnelling or recrossing. It's capped where the step or its reverse would outrun the collisions of hard spheres 5 Å across. It's the forward rate alone, in the high-pressure limit, so a small molecule at a reactor's pressure can be far slower, and a surface far faster. The rates aren't checked against measurements, and an error of 10 kJ/mol changes one 8-fold at 300 °C. The methods share their entropies, whose error can be tenfold too, and isn't in the spread.", "200 °C": {"log10_of_the_rate_per_s": {"ωB97M-V": -13.7, "PBE0-D3(BJ)": -12.8, "r²SCAN-D4": -10.6, "ωB97M(2)": -13.9, "CCSD(T)": -13.6}, "spread_across_methods_in_powers_of_ten": 3.3, "in_ωB97M-V": {"set_by": "the saddle", "ΔH_kJ_per_mol": 238, "log10_of_the_prefactor_of_exp(−ΔH/RT)_per_s": 12.6}}, "300 °C": {"log10_of_the_rate_per_s": {"ωB97M-V": -9.0, "PBE0-D3(BJ)": -8.2, "r²SCAN-D4": -6.4, "ωB97M(2)": -9.1, "CCSD(T)": -8.9}, "spread_across_methods_in_powers_of_ten": 2.7, "in_ωB97M-V": {"set_by": "the saddle", "ΔH_kJ_per_mol": 238, "log10_of_the_prefactor_of_exp(−ΔH/RT)_per_s": 12.8}}, "400 °C": {"log10_of_the_rate_per_s": {"ωB97M-V": -5.6, "PBE0-D3(BJ)": -5.0, "r²SCAN-D4": -3.4, "ωB97M(2)": -5.8, "CCSD(T)": -5.6}, "spread_across_methods_in_powers_of_ten": 2.3, "in_ωB97M-V": {"set_by": "the saddle", "ΔH_kJ_per_mol": 238, "log10_of_the_prefactor_of_exp(−ΔH/RT)_per_s": 12.9}}}, "species": [{"species": "SnMe(NMe2)3", "name": "tris(dimethylamido)(methyl)tin", "formula": "C7H21N3Sn", "spin": "singlet", "starts_relaxed": {"by the learned potential": 32, "by DFT, until clearly higher": 2}, "in_PBE0-D3(BJ)": {"bonds_to_the_centre": [{"ligand": "Me", "count": 1, "distances_Å": {"Sn–C": 2.135}, "bond_order": 0.85, "relaxed_force_constant_N_per_m": 215, "ligand's_intrinsic_charge_e": -0.27}, {"ligand": "NMe2", "count": 3, "distances_Å": {"Sn–N": 2.029}, "bond_order": 0.77, "relaxed_force_constant_N_per_m": 253, "ligand's_intrinsic_charge_e": -0.39}], "angles_degrees": {"C–Sn–N": [109, 120], "N–Sn–N": [101, 117]}, "centre's_charge_e": {"intrinsic": 1.41, "Bader": 2.02}, "dipole_moment_D": 1.13, "highest_filled_level_eV": -5.62, "orbital_gap_eV": 5.24, "zero_point_energy_kJ_per_mol": 736.8, "entropy_at_298_K_J_per_mol_K": 565, "strongest_harmonic_infrared_bands_[cm⁻¹,km/mol]": [[990, 306], [1238, 157], [2946, 544], [2953, 164], [3001, 378]], "atoms_Å": "Sn 0.000 0.000 0.000; C -2.044 -0.617 -0.021; H -2.443 -0.595 -1.034; H -2.629 0.054 0.607; H -2.119 -1.631 0.369; C 2.523 -1.122 -1.170; N 1.104 -1.344 -1.045; C 0.540 -1.993 -2.200; H 2.790 -0.503 -2.042; H 2.913 -0.628 -0.277; H 3.054 -2.077 -1.278; H -0.533 -2.155 -2.071; H 1.001 -2.978 -2.351; H 0.683 -1.425 -3.134; C 1.402 2.573 -0.637; N 0.108 1.942 -0.578; C -0.800 2.444 -1.576; H 2.062 2.165 0.132; H 1.312 3.653 -0.457; H 1.902 2.448 -1.611; H -1.774 1.954 -1.500; H -0.969 3.521 -1.437; H -0.436 2.307 -2.608; C 1.440 -1.167 2.366; N 1.013 0.060 1.745; C 0.744 1.111 2.692; H 1.615 -1.938 1.613; H 2.381 -1.015 2.912; H 0.708 -1.561 3.091; H 0.408 2.013 2.178; H -0.025 0.837 3.434; H 1.653 1.365 3.254"}}, {"species": "SnHMe(NMe2)2", "name": "bis(dimethylamido)hydrido(methyl)tin", "formula": "C5H16N2Sn", "spin": "singlet", "starts_relaxed": {"by the learned potential": 32, "by DFT, until clearly higher": 3}, "in_PBE0-D3(BJ)": {"bonds_to_the_centre": [{"ligand": "H", "count": 1, "distances_Å": {"Sn–H": 1.722}, "bond_order": 0.87, "relaxed_force_constant_N_per_m": 205, "ligand's_intrinsic_charge_e": -0.18}, {"ligand": "Me", "count": 1, "distances_Å": {"Sn–C": 2.14}, "bond_order": 0.86, "relaxed_force_constant_N_per_m": 213, "ligand's_intrinsic_charge_e": -0.28}, {"ligand": "NMe2", "count": 2, "distances_Å": {"Sn–N": 2.026}, "bond_order": 0.81, "relaxed_force_constant_N_per_m": 261, "ligand's_intrinsic_charge_e": -0.38}], "angles_degrees": {"C–Sn–H": [114], "C–Sn–N": [106, 115], "H–Sn–N": [104, 116], "N–Sn–N": [101]}, "centre's_charge_e": {"intrinsic": 1.21, "Bader": 1.84}, "dipole_moment_D": 1.07, "highest_filled_level_eV": -5.78, "orbital_gap_eV": 5.5, "zero_point_energy_kJ_per_mol": 539.9, "entropy_at_298_K_J_per_mol_K": 483, "strongest_harmonic_infrared_bands_[cm⁻¹,km/mol]": [[990, 170], [1237, 140], [1878, 196], [2943, 501], [3006, 231]], "atoms_Å": "Sn 0.000 0.000 0.000; H 0.233 1.689 -0.243; C -1.181 -0.483 1.718; H -0.655 -0.180 2.622; H -2.143 0.028 1.684; H -1.348 -1.559 1.745; C 2.943 -0.061 0.628; N 1.871 -0.776 -0.012; C 2.012 -2.207 0.088; H 3.906 -0.319 0.166; H 3.038 -0.280 1.705; H 2.810 1.018 0.518; H 1.187 -2.707 -0.424; H 2.040 -2.573 1.128; H 2.944 -2.534 -0.392; C -2.274 -1.037 -1.673; N -0.840 -1.002 -1.547; C -0.170 -0.975 -2.823; H -2.587 -1.935 -2.223; H -2.690 -0.170 -2.214; H -2.751 -1.078 -0.691; H 0.913 -0.958 -2.683; H -0.415 -1.875 -3.401; H -0.448 -0.107 -3.444"}}, {"species": "MeN=CH2", "name": "N-methylmethanimine", "formula": "C2H5N", "smiles": "C=NC", "spin": "singlet"}], "run_times": ["search over shapes, conformers and spins, with the learned potential OrbMol-v2, 3 runs (8 to 32 atoms): 23 to 372 s each on 4 vCPUs (AMD EPYC).", "PBE0-D3(BJ) relaxations and vibrations, in the DFT code (32 atoms): 274 s on 16 vCPUs (AMD EPYC).", "single points in four functionals, with PBE0's charges and bond orders, in the DFT code, 2 runs (32 atoms): 103 to 111 s each on 16 vCPUs (AMD EPYC).", "PBE0-D3(BJ) relaxations and vibrations, in the DFT code (24 atoms): 274 s on 8 vCPUs (AMD EPYC).", "single points in four functionals, with PBE0's charges and bond orders, in the DFT code (24 atoms): 103 s on 8 vCPUs (AMD EPYC).", "PBE0-D3(BJ) relaxations and vibrations, in the DFT code (8 atoms): 34 s on 4 vCPUs (AMD EPYC).", "single points in four functionals, with PBE0's charges and bond orders, in the DFT code (8 atoms): 23 s on 4 vCPUs (AMD EPYC).", "PBE0 single points without and with spin–orbit coupling, in the DFT code, 3 runs (24 to 32 atoms): 12 to 19 s each on 8 vCPUs (AMD EPYC).", "CCSD(T) in a triple-zeta basis, and MP2 in a quadruple-zeta one, in the DFT code, 2 runs (32 atoms): 58 to 59 s each on one H200.", "CCSD(T) in a triple-zeta basis, and MP2 in a quadruple-zeta one, in the DFT code (24 atoms): 381 s on 32 vCPUs (AMD EPYC).", "PBE0 single points without and with spin–orbit coupling, in the DFT code (8 atoms): 4 s on 4 vCPUs (AMD EPYC).", "CCSD(T) in a triple-zeta basis, and MP2 in a quadruple-zeta one, in the DFT code (8 atoms): 6 s on 8 vCPUs (AMD EPYC).", "search for the saddle point, with the learned potential OrbMol-v2 (32 atoms): 1,458 s on 4 vCPUs (AMD EPYC).", "PBE0-D3(BJ) saddle search and vibrations, in the DFT code (32 atoms): 563 s on 16 vCPUs (AMD EPYC)."]}